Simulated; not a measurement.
{"formula": "Ca3MnN4", "space_group": "Pnma", "property": "magnetic moments under pressure", "method": {"name": "r²SCAN, from cells of slightly less and more volume with the shape and atoms relaxed, at 0 K", "program": "dft", "known_error": "In our tests of r²SCAN on three strongly magnetic metals, the net moment's fall with pressure was within 12% of the measured one in two of them, but three times too small in YFe₂, and in 29 crystals whose d ln m/d ln V was 1 or more, another meta-GGA found no magnetic order in half, and typically differed by a factor of two in the rest."}, "notes": ["The remaining notes are on the crystal's structure and ground state.", "r²SCAN can give a metal moments that are too large, or that the real one lacks, and can choose the wrong order."], "caution": "The crystal's structure or ground state is in some doubt; see the notes after the results.", "structure": {"cell": {"a": 7.02, "b": 8.268, "c": 7.37}, "sites": [["Ca", "4c", 0.1461, 0.25, 0.0547], ["Ca", "8d", 0.0572, 0.5436, 0.2825], ["Mn", "4c", 0.2154, 0.25, 0.509], ["N", "4c", 0.192, 0.25, 0.7449], ["N", "4c", 0.4921, 0.25, 0.0861], ["N", "8d", 0.1685, 0.5747, 0.953]], "relaxed_in": "r²SCAN", "starting_structure": "a calculated one from the Alexandria database"}, "values": {"log_moment_slope_with_log_volume": 0.4, "hydrostatic_bulk_modulus_GPa": 99.7}, "ground_state": {"method": "r²SCAN", "program": "dft", "energy_above_hull_meV_per_atom": 31, "magnetic_order": "ferromagnetic"}, "notes_on_the_results": {"notes": ["With 2% less and more volume (steps of 0.02 in ln V), and the shape and atoms relaxed, in the same magnetic order, the pressure changes by +2.10 and −1.89 GPa, which is a bulk modulus of 99.7 GPa. Each 1% of volume changes a by 0.23%, b by 0.25% and c by 0.52%.", "The integral of the spin density's size, which is 0.17 μB per atom, changes by −0.81% when squeezed and by +0.81% when stretched, so d ln m/d ln V is 0.40. The net moment doesn't change.", "The remaining notes are on the crystal's structure and ground state.", "Without a U, r²SCAN may turn an insulating nitride with moments into a metal: in our tests HSE06 opened a gap of over 0.3 eV in 12 of 40 such metals."]}, "run_times": {"this_property": ["r²SCAN relaxation in a fixed cell, 8 runs (32 atoms, 200 k-points, spin-polarised): from 53 s (2 steps) to 1.8 min (5 steps) on 16 vCPUs, summing to 11 min."]}}